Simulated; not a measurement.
{"formula": "Ba3SrO4", "space_group": "Pm-3m", "property": "lattice thermal conductivity", "of": {"temperature_K": 300}, "method": {"name": "harmonic phonons by finite displacements in r²SCAN", "program": "Our DFT code for the forces and phonopy 4.13 for the interpolation, with our own scripts for the force constants and sums", "known_error": "In our tests of r²SCAN, 11 of 136 crystals with a measured structure had an imaginary mode, and in 7 crystals whose lowest mode was at 20i to 73i cm⁻¹, VASP's lay within 9 cm⁻¹ of it."}, "notes": ["The remaining notes are on the crystal's structure and ground state.", "The gap in r²SCAN is typically 20 to 30% too narrow, by our tests."], "caution": "Some of these results are doubtful; see the notes after them.", "values": {"conductivity_W_per_m_K": null}, "structure": {"cell": {"a": 5.462}, "sites": [["Ba", "3c", 0, 0.5, 0.5], ["Sr", "1a", 0, 0, 0], ["O", "1b", 0.5, 0.5, 0.5], ["O", "3d", 0.5, 0, 0]], "relaxed_in": "r²SCAN", "starting_structure": "a calculated one from the Materials Project"}, "ground_state": {"method": "r²SCAN", "program": "our DFT code", "energy_above_hull_meV_per_atom": 36, "magnetic_order": "none"}, "notes_on_the_results": {"notes": ["No conductivity was calculated, since the Boltzmann equation needs every phonon to be real.", "There are imaginary modes at 5 of the 10 wavevectors that were calculated. The lowest calculated mode is 78i cm⁻¹ at Γ. It has 78% of its kinetic energy on O and 21% on Sr. O moves furthest. So the crystal would distort at 0 K, unless zero-point motion prevents it. Heat can make such a structure stable, which harmonic phonons can't show.", "The remaining notes are on the crystal's structure and ground state.", "Another structure of this formula, one from Alexandria in space group Cmmm, lies 13 meV per atom below the crystal."]}, "run_times": {"this_property": ["Our DFT code, r²SCAN single point, 5 runs (8 atoms, 128 k-points): 4 to 17 s each on 4 vCPUs (AMD EPYC), summing to 71 s.", "Our DFT code, r²SCAN single point, 26 runs: from 11 s (16 atoms, 64 k-points) to 46 s (32 atoms, 32 k-points) on 16 vCPUs (AMD EPYC), summing to 10 min.", "Our DFT code, r²SCAN DFPT permittivity and Born charges with their ground state (8 atoms, 5×5×5 k-mesh, further k-points of its own for the field's response): 17 s on 4 vCPUs (AMD EPYC).", "phonopy, phonon spectrum and thermal properties from given force constants (8 atoms): 3 s on 4 vCPUs (Intel Xeon).", "phonopy, phonon density of states from given force constants (8 atoms): 3 s on 4 vCPUs (Intel Xeon).", "Together these used 2.9 vCPU-hours."]}}